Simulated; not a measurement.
{"reaction": "PH2(NHMe) → PH + MeNH2", "what": "Reductive elimination of H–NHMe from (methylamino)phosphine, in the gas", "ligands": {"NHMe": "methylamido"}, "about": "Each species is calculated as one uncharged molecule in vacuum, in its lowest form found, whatever its form in a real solid, liquid or vapour. Molecules are chosen to fill series, and some have never been made.", "series": ["Reductive elimination of H–NHMe from MH2(NHMe), in the gas", "Reductive elimination of H–X from PH2X, in the gas"], "method": {"program": "The DFT code, in Gaussian basis sets, with all electrons and scalar relativity (X2C).", "structures": "Shapes, conformers and spins were searched with the learned potential OrbMol-v2. The lowest few of each spin were then relaxed in PBE0-D3(BJ), which also gave the harmonic vibrations. That used x2c-TZVPPall on C and H, and the energies' basis on other atoms.", "energies": "Single points on those structures, each with a search for lower electronic states, in x2c-TZVPPall (quadruple zeta from K on) with added diffuse functions, and with no counterpoise correction. Open shells are unrestricted, and so is a singlet where that lowers it. Each species has the spin that is lowest in ωB97M-V, which is the main method. ωB97M(2) is a double hybrid.", "CCSD(T)": "On restricted Hartree–Fock orbitals, in x2c-TZVPPall, plus MP2's change on going to x2c-QZVPPall with added diffuse functions. Hf to Hg instead have cc-pwCVTZ-PP and cc-pwCVQZ-PP, with core potentials. The valence is correlated, with any shells just under it, and the rest is frozen. It isn't extrapolated to a complete basis.", "thermal_terms": "An ideal gas at 1 bar, of rigid rotors with PBE0-D3(BJ)'s unscaled harmonic vibrations. The entropy of modes under about 100 cm⁻¹ is damped by Grimme's formula. Only one conformer counts, so entropies and free energies of floppy molecules are rough. All the methods share these terms, and the spin–orbit shift.", "charges_and_bond_orders": "Intrinsic charges and spin populations come from the DFT code's own form of intrinsic atomic orbitals, and bond orders are Wiberg–Mayer indices in similar orbitals.", "spin_orbit_coupling": "Only degenerate radicals' first-order lowering is counted, from their PBE0 orbitals, or for a free atom from the DFT code's built-in PBE atom."}, "check_against_measurements": "This reaction counts as unchecked, as the check had too few cases like it. On 16 measured enthalpies of reductive elimination (of H2, CH4, SiH4 or a halogen, mostly from groups 13 and 14), ωB97M-V is off by a mean of 11 kJ/mol (3.7%), and passes the marks that were set beforehand.", "check_of_the_search": "Of 139 random reactions that were searched again, with 2.5 times the effort and other random starts, 0 of 263 species and 2 of 32 saddles came out over 4 kJ/mol lower. The largest fall in a barrier was 41 kJ/mol (13%). The reaction enthalpies moved by a mean of 0.1 kJ/mol (0.04%). That leaves out 1 whose repeat hadn't ended.", "products_less_reactants": {"enthalpy_at_298_K_kJ_per_mol": {"ωB97M-V": 218.6, "PBE0-D3(BJ)": 207.5, "r²SCAN-D4": 202.0, "ωB97M(2)": 211.8, "CCSD(T)": 201.0}, "agreement": "The 5 values agree on its sign. They span 18 kJ/mol, or 8% of ωB97M-V's.", "its_parts_kJ_per_mol": {"ωB97M-V electronic energy": 220.8, "spin–orbit shift": 0.0, "PBE0-D3(BJ) zero-point energy": -7.1, "heating to 298 K": 4.9}, "PBE0-D3(BJ)_entropy_at_298_K_J_per_mol_K": 143, "ωB97M-V_Gibbs_energy_at_1_bar_kJ_per_mol": {"298 K": 176, "500 K": 147, "700 K": 118}, "D3(BJ)_dispersion's_part_of_PBE0's_value_kJ_per_mol": 6.8}, "barrier": {"path": "One step, in the reactant's spin, in which a hydrogen moves from the centre to the ligand, which leaves. No other mechanism was searched, and one may be faster. No saddle in the product's spin was searched, nor the crossing to it, so the real rate may be higher or lower by powers of ten.", "search": "It's the lowest found in 16 tries with the learned potential OrbMol-v2, refined in PBE0-D3(BJ). It was followed downhill to both sides in PBE0-D3(BJ) too.", "check_against_measurements": "This reaction counts as unchecked, as the check had too few cases like it. A check on 9 measured activation energies (of β-hydride elimination from alkyls of B, Al and Ga, and of the decay of SiH4, Si2H6 and GeH4) missed its marks, as only 5 gave a saddle in PBE0. With ωB97M-V added for such saddles, 9 of the same cases give one, and ωB97M-V is off by a mean of 10 kJ/mol (6.3%), and most on Si2H6, whose saddle lies under its products. Its changes between like molecules are 83% off, and too few are clear for a verdict.", "notes": ["The saddle is a singlet, and leads to products of that spin or to their complex. Reaching the triplet product needs a change of spin, and a saddle in that spin may lie lower."], "from_the_separate_reactants_to_the_saddle_without_tunnelling": {"enthalpy_at_298_K_kJ_per_mol": {"ωB97M-V": 231.6, "PBE0-D3(BJ)": 221.9, "r²SCAN-D4": 216.6, "ωB97M(2)": 233.1, "CCSD(T)": 230.5}, "agreement": "The 5 values agree on its sign. They span 17 kJ/mol, or 7% of ωB97M-V's.", "its_parts_kJ_per_mol": {"ωB97M-V electronic energy": 239.8, "spin–orbit shift": 0.0, "PBE0-D3(BJ) zero-point energy": -7.8, "heating to 298 K": -0.4}, "PBE0-D3(BJ)_entropy_at_298_K_J_per_mol_K": -2, "ωB97M-V_Gibbs_energy_at_1_bar_kJ_per_mol": {"298 K": 232, "500 K": 233, "700 K": 233}, "D3(BJ)_dispersion's_part_of_PBE0's_value_kJ_per_mol": -0.1}, "saddle_in_PBE0-D3(BJ)": {"imaginary_wavenumber_cm⁻¹": 1544, "breaking": [{"bond": "P–H", "length_Å": 1.586, "order": 0.54}, {"bond": "P–N", "length_Å": 1.893, "order": 0.91}], "forming": [{"bond": "N–H", "length_Å": 1.298, "order": 0.39}], "moving_hydrogen's_intrinsic_charge_e": 0.24, "centre's_intrinsic_charge_e": -0.12, "atoms_Å": "P 0.000 0.000 0.000; H 1.393 0.168 0.237; H 0.407 0.179 -1.523; C 0.735 2.621 -0.919; N 0.045 1.400 -1.273; H 0.628 3.366 -1.710; H 1.797 2.405 -0.795; H 0.361 3.026 0.030; H -0.895 1.534 -1.615"}}, "rates": {"method": "Transition-state theory for this one path, with no tunnelling or recrossing. It's capped where the step or its reverse would outrun the collisions of hard spheres 5 Å across. No saddle in the product's spin was searched, nor the crossing to it, so the real rate may be higher or lower by powers of ten. It's the forward rate alone, in the high-pressure limit, so a small molecule at a reactor's pressure can be far slower, and a surface far faster. The rates aren't checked against measurements, and an error of 10 kJ/mol changes one 8-fold at 300 °C. The methods share their entropies, whose error can be tenfold too, and isn't in the spread.", "200 °C": {"log10_of_the_rate_per_s": {"ωB97M-V": -12.7, "PBE0-D3(BJ)": -11.6, "r²SCAN-D4": -11.0, "ωB97M(2)": -12.8, "CCSD(T)": -12.6}, "spread_across_methods_in_powers_of_ten": 1.8, "in_ωB97M-V": {"set_by": "the saddle", "ΔH_kJ_per_mol": 231, "log10_of_the_prefactor_of_exp(−ΔH/RT)_per_s": 12.8}}, "300 °C": {"log10_of_the_rate_per_s": {"ωB97M-V": -8.1, "PBE0-D3(BJ)": -7.3, "r²SCAN-D4": -6.8, "ωB97M(2)": -8.3, "CCSD(T)": -8.0}, "spread_across_methods_in_powers_of_ten": 1.5, "in_ωB97M-V": {"set_by": "the saddle", "ΔH_kJ_per_mol": 231, "log10_of_the_prefactor_of_exp(−ΔH/RT)_per_s": 12.9}}, "400 °C": {"log10_of_the_rate_per_s": {"ωB97M-V": -5.0, "PBE0-D3(BJ)": -4.2, "r²SCAN-D4": -3.8, "ωB97M(2)": -5.1, "CCSD(T)": -4.9}, "spread_across_methods_in_powers_of_ten": 1.3, "in_ωB97M-V": {"set_by": "the saddle", "ΔH_kJ_per_mol": 230, "log10_of_the_prefactor_of_exp(−ΔH/RT)_per_s": 12.9}}}, "species": [{"species": "PH2(NHMe)", "name": "(methylamino)phosphine", "formula": "CH6NP", "spin": "singlet", "starts_relaxed": {"by the learned potential": 24, "by DFT, until clearly higher": 1}, "in_PBE0-D3(BJ)": {"bonds_to_the_centre": [{"ligand": "H", "count": 1, "distances_Å": {"P–H": 1.422}, "bond_order": 0.95, "relaxed_force_constant_N_per_m": 320, "ligand's_intrinsic_charge_e": -0.03}, {"ligand": "H", "count": 1, "distances_Å": {"P–H": 1.434}, "bond_order": 0.93, "relaxed_force_constant_N_per_m": 297, "ligand's_intrinsic_charge_e": -0.06}, {"ligand": "NHMe", "count": 1, "distances_Å": {"P–N": 1.695}, "bond_order": 0.98, "relaxed_force_constant_N_per_m": 368, "ligand's_intrinsic_charge_e": -0.26}], "angles_degrees": {"H–P–H": [92], "H–P–N": [98, 102]}, "centre's_charge_e": {"intrinsic": 0.35, "Bader": 1.75}, "dipole_moment_D": 1.58, "highest_filled_level_eV": -7.04, "orbital_gap_eV": 6.73, "zero_point_energy_kJ_per_mol": 189.9, "entropy_at_298_K_J_per_mol_K": 293, "strongest_harmonic_infrared_bands_[cm⁻¹,km/mol]": [[481, 83], [1177, 53], [2290, 124], [2371, 76], [2997, 64]], "atoms_Å": "P 0.000 0.000 0.000; H 0.562 0.294 1.273; H 1.297 -0.144 -0.595; C 0.536 2.649 -0.518; N -0.431 1.577 -0.449; H 0.039 3.589 -0.767; H 1.330 2.469 -1.256; H 1.011 2.771 0.457; H -1.128 1.601 -1.174"}}, {"species": "PH", "name": "phosphorus monohydride", "formula": "HP", "spin": "triplet", "⟨S²⟩_in_ωB97M-V": 2.004, "spins_tried": ["singlet", "triplet"], "starts_relaxed": {"by the learned potential": 18, "by DFT, until clearly higher": 2}, "in_PBE0-D3(BJ)": {"bonds_to_the_centre": [{"ligand": "H", "count": 1, "distances_Å": {"P–H": 1.427}, "bond_order": 1.0, "relaxed_force_constant_N_per_m": 323, "ligand's_intrinsic_charge_e": 0.02}], "centre's_charge_e": {"intrinsic": -0.02, "Bader": 0.52}, "centre's_intrinsic_spin_population": 2.04, "dipole_moment_D": 0.44, "highest_filled_level_eV": -7.4, "orbital_gap_eV": 4.52, "zero_point_energy_kJ_per_mol": 14.2, "entropy_at_298_K_J_per_mol_K": 196, "strongest_harmonic_infrared_bands_[cm⁻¹,km/mol]": [[2372, 63]], "atoms_Å": "P 0.000 0.000 0.000; H -0.622 0.498 1.184"}}, {"species": "MeNH2", "name": "methylamine", "formula": "CH5N", "smiles": "CN", "spin": "singlet"}], "run_times": ["search over shapes, conformers and spins, with the learned potential OrbMol-v2, 3 runs (2 to 9 atoms): 12 to 26 s each on 4 vCPUs (AMD EPYC, Intel Xeon).", "PBE0-D3(BJ) relaxations and vibrations, in the DFT code, 3 runs (2 to 9 atoms): 7 to 44 s each on 4 vCPUs (AMD EPYC, Intel Xeon).", "single points in four functionals, with PBE0's charges and bond orders, in the DFT code, 4 runs (2 to 9 atoms): 8 to 50 s each on 4 vCPUs (AMD EPYC).", "CCSD(T) in a triple-zeta basis, and MP2 in a quadruple-zeta one, in the DFT code, 2 runs (9 atoms): 12 to 20 s each on 8 vCPUs (AMD EPYC).", "CCSD(T) in a triple-zeta basis, and MP2 in a quadruple-zeta one, in the DFT code, 2 runs (2 to 7 atoms): 4 to 5 s each on 4 vCPUs (AMD EPYC).", "search for the saddle point, with the learned potential OrbMol-v2 (9 atoms): 60 s on 4 vCPUs (AMD EPYC).", "PBE0-D3(BJ) saddle search and vibrations, in the DFT code (9 atoms): 97 s on 4 vCPUs (Intel Xeon)."]}